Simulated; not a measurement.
{"title": "Selective deposition: W(CO)₆ [hexacarbonyltungsten] on a layer of the inhibitor SiMe₃(NMe₂) [(dimethylamino)trimethylsilane] on amorphous SiO₂ with 4.1 OH per nm²", "layer": {"each_molecule_binds_by": "SiMe₃(NMe₂) + H* → SiC₃H₉* + C₂H₇N", "molecules_in_the_full_cell": 4, "molecules_per_nm2": 2.8, "note": "The layer is taken as given here, whether or not it would form and last at a process's temperature."}, "notation": "A star marks what is bound to the surface, and an inhibitor's group is written as its formula in square brackets.", "series": [{"series": "Selective deposition: W(CO)₆ [hexacarbonyltungsten] on a layer of SiMe₃(NMe₂) [(dimethylamino)trimethylsilane] on each surface", "what_changes": "the surface"}, {"series": "Selective deposition: each precursor on a layer of SiMe₃(NMe₂) [(dimethylamino)trimethylsilane] on amorphous SiO₂ with 4.1 OH per nm²", "what_changes": "the precursor"}, {"series": "Selective deposition: W(CO)₆ [hexacarbonyltungsten] on a layer of each inhibitor on amorphous SiO₂ with 4.1 OH per nm²", "what_changes": "the inhibitor"}], "method": {"slab": "The slab was cut from a glass that the learned potential PET-MAD-S 1.6 quenched from the melt, and that r²SCAN+rVV10 relaxed to zero stress. Its lower part is held, and the cut bonds there are capped with H or OH. That potential chose which silanols to condense, and annealed the top, and r²SCAN+rVV10 then chose among several forms. Learned potentials proposed the layer's packing. For this record DFT relaxed all but the 34 held atoms of the slab's 149 (Si₃₃C₁₂H₄₄O₆₀), in a periodic cell of 12.05 by 12.04 Å at 91° (1.45 nm²) that is 30 Å high. Those atoms and that height are the full layer's.", "dft": "Plane-wave PAW DFT, with a cutoff of 540 eV (around which the plane waves fade out), the Γ point alone, Gaussian smearing of 0.01 eV and a dipole correction. Each gas is one molecule in a box, at the same cutoff. Structures were converged on r²SCAN+rVV10's own forces, to 0.05 eV/Å, or at worst 0.1, unless a doubt says otherwise, by our optimiser, in which a learned potential only chooses the next point. Each energy is then a single point with a search for lower electronic states, magnetic ones included. The values in HSE06-D3(BJ), optB88-vdW, rev-vdW-DF2 and ωB97M-V are such single points on r²SCAN+rVV10's structures, and not those methods' own minima or saddles.", "search": "The structures were proposed by the potential PET-MAD (PET-MAD-S 1.6, learned from r²SCAN without spin), with D3(BJ) added. For binding, the whole precursor was dropped on the layer from up to 32 starts, and the lowest were briefly annealed with the layer. A reaction's own start counts as bound too, unless the potential's way in to it has a hump that would hinder it. A lower start behind such a hump is noted, or listed as a reaction if it binds by over 1.8 eV. Each search's energies count from the lowest, in DFT, of a few forms of the layer alone, among them any lower one that it had itself made. These reactions were searched, unless a note says otherwise: the sort that is fastest on the clean face and up to two others, at the roomiest places that the layer leaves, and the likeliest of a few sorts of attack on the inhibitor. For each, the precursor was lowered into the layer from up to 32 starts, held with its bonds half made, and annealed. The lowest structures were climbed to saddles, or scanned along those bonds. Where the top was low, the precursor was also drawn back out by stages, to look for a higher point on its way in. DFT then converged the best path's top and its products, but didn't follow the path between them. A saddle has a negative curvature in DFT along the reacting bonds, and may have soft unstable motions besides. Where none was reached, the top is a structure that springs held, without the springs' energy, which can lie above or below the true saddle. Where the way in has a top too, the values are for the one whose free energy at 500 K is estimated to be higher, and each rate takes whichever is higher by its own method and temperature. A second learned potential also annealed some of the best structures, and its structure is used where DFT found that clearly lower. A lower pose or path, or another reaction altogether, may exist.", "states": "All of these are r²SCAN+rVV10's, unless a key names another method. An atom's number is its place in the cell, and a bonded neighbour is any atom within about 1.3 times the sum of the covalent radii, which at a saddle can be a mere contact. Energies count from the surface before the step, with any arriving gas far away. A slab's gap and edges are those of the whole thin slab at its k-points, surface states and underside included, so they aren't the material's own. The dipole is the whole cell's, and is positive where its positive end is on top. The room above a site is the mean distance to the inhibitors' nearest heavy atom from points 1.5, 3 and 4.5 Å above it, each counted up to 6 Å. Positions are those of the precursor and the atoms that hold it, with the vacuum along +z.", "rates": "Rates are by transition-state theory, from each named method's energies on r²SCAN+rVV10's structures, with a value for each temperature. The spread is the range of the methods' logarithms. rev-vdW-DF2 and optB88-vdW are close kin, so their agreement shows little. Gases are ideal, with their translation, rigid rotation, symmetry number and spin. Estimated vibrations come from a rule of ours, which turns a gas's rigid motions into soft vibrations and is fitted to calculated ones, so their prefactors are only typical ones. On 919 calculated states, most of them outside that fit, it misses the free energy's thermal part by 12% on average (about 13-fold in a rate at 280 °C), and by far more with bulky ligands, so it's shifted to match a like calculated state where there is one. For a bulky precursor that is bonded or reacting on an insulator's layer, that shift instead comes from fits of ours to how tightly its structure is held, made on about 4,000 calculated states. With each face left out in turn, they miss those states' thermal part by 5% on average (about threefold in a rate at 250 °C). They're less sure in the most crowded states, and at a top that is no saddle. Every site is taken to cover 0.2 nm², to match the calculated one, to ignore its neighbours and to trap each molecule that strikes it while it's empty. Desorption follows from that by detailed balance. “At once” marks a constant over kT/h, about 10¹³ s⁻¹, where this theory fails and no spread is given. A reaction's rate is how fast an unreacted site is converted for good, if that were its only reaction. A product can fall back until its by-product leaves, or until a further step uses it up, which is assumed to take a second. Only the time that a site spends unreacted is counted, so a rate can exceed that step's. The rate includes the wait for a molecule, so it can't exceed the collisions, and methods that all reach that limit may still differ on the barrier. Tunnelling, other conformers and a weakly bound molecule's free gliding are left out, so the spread isn't the whole error. These are single steps on an ideal face, and not rates of growth."}, "known_errors": ["This method's transition states missed our check against measurements: r²SCAN+rVV10 put 18 of 19, mostly of small molecules on silicon and metals, lower against the gas than experiments do, and was off by 0.38 eV on average (76% of their mean size, or 3.7 decades in a rate at 250 °C), and rev-vdW-DF2 by 0.30 eV (59%). A second check judged r²SCAN+rVV10's mean errors by pass marks that we fixed beforehand. Its measurements are mostly of small molecules, and its desorptions mostly of weakly bound ones, near 200 K. The 55 free-energy barriers to desorption from metals were 22% off, mostly too high, which passes, but is no better than guessing one value for all (rev-vdW-DF2 was 30% off, mostly too low, and misses). Without Au and Ag r²SCAN+rVV10's error is 32%, which would miss. The 31 on bare oxides and graphite were 18% off, which passes (rev-vdW-DF2 was 29% off, and misses). The 20 prefactors of desorption were 1.5 decades off, mostly too high, which only just passes, but is no better than guessing one value for all. The 16 free-energy barriers to a first reaction on metals were 26% off, mostly too low, which misses (rev-vdW-DF2 was 26% off, mostly too low, and misses). The 14 free-energy barriers to a layer's decomposition on metals were 51% off, mostly too high, which misses, and is no better than guessing one value for all (rev-vdW-DF2 was 50% off, and misses). The worst was four times too high, in a perfect layer that left its fragments no free site, and 3 more layers gave no value. The 10 chances that a precursor reacts at a collision were 4.2 decades off, too high in 8, which misses, and is no better than guessing one value for all (rev-vdW-DF2 was 4.0 decades off, too high in 8, and misses). About half of those references are our estimates from the dose that saturates a face, whereas the calculation is for its best site. The 12 chances that H₂ or CH₄ reacts at a collision with a metal were 1.6 decades off, too high in 12, which passes (rev-vdW-DF2 was 1.0 decades off, too high in 10, and passes). The 43 full layers' densities were 27% off, which misses. On metals the outcome was right for 42 of 43 molecules that react on heating, and 18 of 27 that leave whole, which misses. Another 5 of its slowest cases hadn't ended. No rate was checked for a precursor of Mo, Ru or Hf, on a native oxide, or for any precursor on a layer.", "The layer is one packing in a small periodic cell, on an ideal slab, and a missing molecule repeats in every cell. A real layer has a range of gaps, and boundaries and dirt, and can spread aside to make room. A co-reactant can also change it, as by hydrolysing a silane's remaining ligands. So these numbers don't say whether a real film grows. No barrier in a layer has been checked against a measurement.", "Forty cases on layers were searched again, from another seed and with twice the effort. In r²SCAN+rVV10, 76 bound states moved by 0.06 eV on average (5% of the binding), and three were lower by 0.2 to 0.9 eV. 126 reactions' tops moved by 0.15 eV (13% of their mean distance from the gas's level): 12 were lower by 0.2 to 1.3 eV, and 14 higher by 0.2 to 1.0. So the fastest rate at 250 °C moved over a hundredfold on 17 of 75 faces. Both searches share their potentials and their rules for sites, and can miss the same path.", "Outside the rates, energies are electronic ones, extrapolated to no smearing, with no zero-point, thermal or entropy terms and no spin–orbit coupling. They hold for this slab and coverage, and the slab's size wasn't varied for this case.", "These are calculated steps on ideal slabs, and no forecast of whether or where a film grows, even where the methods agree. A rule that we built on such steps called 22 of 50 published cases of selective deposition rightly (44%), where always saying “no selectivity” gets 25.", "The SiO₂ slab isn't in its lowest form. The values here count from the slab as it was prepared, unless they say otherwise."], "doubts": ["This is one patch of 1.5 nm² of one glass, whose sites differ from each other and from other patches'. It has strained small rings, and hollows about 5 Å deep."], "on_the_full_layer": {"the_layer_alone": {"room_above_the_roomiest_site_Å": 3.2, "gap_eV": {"r²SCAN+rVV10": 5.7, "HSE06-D3(BJ)": 6.59}, "band_edges_from_the_vacuum_eV": {"r²SCAN+rVV10": {"highest_filled": -6.93, "lowest_empty": -1.22}, "HSE06-D3(BJ)": {"highest_filled": -7.57, "lowest_empty": -0.97}}, "dipole_e_Å": 0.06}, "binding": {"value": {"quantity": "adsorption energy of the whole precursor, which is negative where it binds", "eV": {"r²SCAN+rVV10": -0.55, "HSE06-D3(BJ)": -0.64, "optB88-vdW": -0.74, "rev-vdW-DF2": -0.47, "ωB97M-V": -0.61}, "agreement": "The slab's 5 methods with dispersion agree on the sign, and span 0.27 eV, or 49% of r²SCAN+rVV10's value."}, "held_by": "no bond or hydrogen bond, going by distances", "shortest_distances_Å": {"its O to an inhibitor's H": 2.57}, "height_of_its_W_above_the_undisturbed_layer's_highest_heavy_atom_Å": 1.8, "bader_charge_of_the_bound_molecule_e": -0.03}, "reactions": [{"sort": "loss of its CO to the gas", "equation": "W(CO)₆ → W(CO)₅* + CO", "outcome": "DFT converged a saddle. On the way in between the inhibitors, the potential found no hump that lay above both its own top of the reaction and a level 1.1 eV under the gas.", "doubts": ["Some of these results are doubtful; see the notes after them."], "values": [{"quantity": "energy of the saddle, from the layer and the gas apart", "eV": {"r²SCAN+rVV10": 1.65, "HSE06-D3(BJ)": 1.6, "optB88-vdW": 1.38, "rev-vdW-DF2": 1.86, "ωB97M-V": 1.31}, "agreement": "The slab's 5 methods with dispersion agree on the sign, and span 0.55 eV, or 33% of r²SCAN+rVV10's value."}, {"quantity": "barrier, from the bound precursor to the saddle", "eV": {"r²SCAN+rVV10": 2.2, "HSE06-D3(BJ)": 2.24, "optB88-vdW": 2.11, "rev-vdW-DF2": 2.32, "ωB97M-V": 1.92}, "agreement": "The slab's 5 methods with dispersion span 0.40 eV, or 18% of r²SCAN+rVV10's value."}, {"quantity": "that top less the same reaction's on the clean face, each from its own reactants apart, in its own cell and at its own best site, which needn't be the same one", "eV": {"r²SCAN+rVV10": 1.07, "HSE06-D3(BJ)": 1.15, "optB88-vdW": 1.05, "rev-vdW-DF2": 1.14, "ωB97M-V": 0.9}, "agreement": "The slab's 5 methods with dispersion agree on the sign, and span 0.25 eV, or 23% of r²SCAN+rVV10's value."}, {"quantity": "reaction energy with all the products on the surface, from the layer and the gas apart", "eV": {"r²SCAN+rVV10": 1.21, "HSE06-D3(BJ)": 1.23, "optB88-vdW": 1.02, "rev-vdW-DF2": 1.5, "ωB97M-V": 0.86}, "agreement": "The slab's 5 methods with dispersion agree on the sign, and span 0.64 eV, or 53% of r²SCAN+rVV10's value."}, {"quantity": "reaction energy with its last product in the gas, from the layer and the gas apart", "eV": {"r²SCAN+rVV10": 1.31, "HSE06-D3(BJ)": 1.33, "optB88-vdW": 1.14, "rev-vdW-DF2": 1.58, "ωB97M-V": 0.96}, "agreement": "The slab's 5 methods with dispersion agree on the sign, and span 0.62 eV, or 47% of r²SCAN+rVV10's value."}], "states": [{"state": "the reaction's top", "energy_eV": 1.65, "lengths_Å": {"W150–O73": 3.73, "W150–C151": 3.86}, "height_of_its_W_above_the_undisturbed_layer's_highest_heavy_atom_Å": -0.4, "bonded_neighbours_Å": {"O73": "Si75 1.61, Si67 1.63", "W150": "C161 1.93, C159 2.02, C157 2.04, C155 2.04, C153 2.05", "C151": "O152 1.13"}, "bader_charges_e": {"O73": -1.68, "W150": 1.56, "C151": 1.2}, "gap_eV": {"r²SCAN+rVV10": 2.25, "HSE06-D3(BJ)": 2.94}, "dipole_e_Å": -0.38}, {"state": "the products on the surface", "energy_eV": 1.21, "lengths_Å": {"W150–O73": 2.47, "W150–C151": 4.23}, "height_of_its_W_above_the_undisturbed_layer's_highest_heavy_atom_Å": -1.4, "bonded_neighbours_Å": {"O73": "Si75 1.65, Si67 1.67, W150 2.47", "W150": "C161 1.95, C155 2.01, C159 2.01, C157 2.04, C153 2.05, O73 2.47", "C151": "O152 1.13"}, "bader_charges_e": {"O73": -1.66, "W150": 1.62, "C151": 1.21}, "gap_eV": {"r²SCAN+rVV10": 2.72, "HSE06-D3(BJ)": 3.39}, "dipole_e_Å": -0.51}, {"state": "the surface without what leaves", "energy_eV": 1.31, "lengths_Å": {"W150–O73": 2.47}, "height_of_its_W_above_the_undisturbed_layer's_highest_heavy_atom_Å": -1.4, "bonded_neighbours_Å": {"O73": "Si75 1.65, Si67 1.67, W150 2.47", "W150": "C161 1.95, C155 2.01, C159 2.01, C153 2.04, C157 2.04, O73 2.47"}, "bader_charges_e": {"O73": -1.66, "W150": 1.62}, "gap_eV": {"r²SCAN+rVV10": 2.74, "HSE06-D3(BJ)": 3.4}, "dipole_e_Å": -0.52}], "positions_Å": {"the reaction's top": "Si67 3.42 10.30 13.95; O73 2.32 9.52 14.86; Si75 1.15 8.52 14.39; W150 2.88 7.84 18.15; C151 -0.31 9.81 19.04; O152 -1.03 10.05 19.88; C153 3.30 9.84 18.29; O154 3.62 10.93 18.45; C155 3.98 7.64 16.44; O156 4.65 7.46 15.52; C157 1.90 7.93 19.93; O158 1.43 7.96 20.97; C159 2.61 5.84 18.07; O160 2.57 4.69 18.06; C161 4.46 7.54 19.21; O162 5.38 7.38 19.89"}, "notes_on_the_results": {"doubts": ["Its saddle wasn't followed down to the reactants and the products."]}}], "not_searched": ["No attack on the inhibitor was searched, since none of the usual sorts suits it and this precursor."], "rates": {"celsius": [150, 250, 350], "gas_pressure_Pa": 10, "log10_collisions_with_a_site_per_second": [4.1, 4.1, 4.1], "the_whole_molecule": {"vibrations": "estimated", "entropy_of_adsorption_J_per_mol_K_at_250_C_and_1_bar": -166, "desorption": {"log10_prefactor_per_second_at_250_C": 16.5, "arrhenius_activation_energy_eV_at_250_C": {"r²SCAN+rVV10": 0.44, "optB88-vdW": 0.62, "HSE06-D3(BJ)": 0.53, "ωB97M-V": 0.49}, "log10_rate_constant_per_second": {"r²SCAN+rVV10": [11.3, 12.3, 13.0], "rev-vdW-DF2": [12.3, "at once", "at once"], "optB88-vdW": [9.1, 10.5, 11.5], "HSE06-D3(BJ)": [10.2, 11.5, 12.3], "ωB97M-V": [10.6, 11.8, 12.5], "spread": [3.2, null, null]}}, "log10_share_of_sites_taken_if_it_did_not_react": {"r²SCAN+rVV10": [-7.1, -8.2, -8.9], "rev-vdW-DF2": [-8.2, -9.1, -9.6], "optB88-vdW": [-4.9, -6.4, -7.4], "HSE06-D3(BJ)": [-6.1, -7.4, -8.2], "ωB97M-V": [-6.5, -7.7, -8.5], "spread": [3.3, 2.7, 2.2]}}, "reactions": [{"equation": "W(CO)₆ → W(CO)₅* + CO", "vibrations": "estimated", "over_its_transition_state_from_the_bound_molecule": {"log10_prefactor_per_second_at_250_C": 11.9, "arrhenius_activation_energy_eV_at_250_C": {"r²SCAN+rVV10": 2.18, "rev-vdW-DF2": 2.3, "optB88-vdW": 2.1, "HSE06-D3(BJ)": 2.22, "ωB97M-V": 1.9}, "log10_rate_constant_per_second": {"r²SCAN+rVV10": [-14.1, -9.1, -5.7], "rev-vdW-DF2": [-15.5, -10.2, -6.7], "optB88-vdW": [-13.0, -8.2, -5.0], "HSE06-D3(BJ)": [-14.5, -9.5, -6.0], "ωB97M-V": [-10.7, -6.4, -3.4], "spread": [4.8, 3.8, 3.3]}}, "log10_reverse_rate_constant_per_second": {"r²SCAN+rVV10": [8.0, 8.9, 9.6], "rev-vdW-DF2": [9.0, 9.8, 10.3], "optB88-vdW": [9.0, 9.7, 10.3], "HSE06-D3(BJ)": [8.8, 9.6, 10.1], "ωB97M-V": [7.8, 8.8, 9.5], "spread": [1.2, 1.0, 0.8]}, "desorption_of_its_by_product": "at once", "log10_chance_that_a_colliding_molecule_reacts_before_it_leaves": {"r²SCAN+rVV10": [-25.3, -21.4, -18.7], "rev-vdW-DF2": [-27.8, -23.4, -20.3], "optB88-vdW": [-22.1, -18.8, -16.5], "HSE06-D3(BJ)": [-24.7, -20.9, -18.3], "ωB97M-V": [-21.3, -18.2, -16.0], "spread": [6.5, 5.2, 4.3]}, "log10_rate_per_site_per_second": {"r²SCAN+rVV10": [-21.2, -17.3, -14.6], "rev-vdW-DF2": [-23.6, -19.3, -16.3], "optB88-vdW": [-18.0, -14.7, -12.4], "HSE06-D3(BJ)": [-20.6, -16.8, -14.2], "ωB97M-V": [-17.2, -14.1, -11.9], "spread": [6.4, 5.2, 4.4]}}]}}, "on_the_layer_with_one_molecule_missing": {"the_layer_alone": {"room_above_the_roomiest_site_Å": 4.3, "gap_eV": {"r²SCAN+rVV10": 5.64, "HSE06-D3(BJ)": 6.53}, "band_edges_from_the_vacuum_eV": {"r²SCAN+rVV10": {"highest_filled": -7.07, "lowest_empty": -1.43}, "HSE06-D3(BJ)": {"highest_filled": -7.71, "lowest_empty": -1.18}}, "dipole_e_Å": -0.1}, "binding": {"value": {"quantity": "adsorption energy of the whole precursor, which is negative where it binds", "eV": {"r²SCAN+rVV10": -0.61, "HSE06-D3(BJ)": -0.71, "optB88-vdW": -0.8, "rev-vdW-DF2": -0.51, "ωB97M-V": -0.67}, "agreement": "The slab's 5 methods with dispersion agree on the sign, and span 0.29 eV, or 48% of r²SCAN+rVV10's value."}, "held_by": "no bond or hydrogen bond, going by distances", "shortest_distances_Å": {"its C to an inhibitor's H": 2.67}, "height_of_its_W_above_the_undisturbed_layer's_highest_heavy_atom_Å": 1.0, "bader_charge_of_the_bound_molecule_e": -0.03}, "reactions": [{"sort": "loss of its CO to the gas", "equation": "W(CO)₆ → W(CO)₅* + CO", "outcome": "DFT converged a saddle, which in the learned potential leads from the whole precursor to the products. On the way in between the inhibitors, the potential found no hump that lay above both its own top of the reaction and a level 1.1 eV under the gas.", "values": [{"quantity": "energy of the saddle, from the layer and the gas apart", "eV": {"r²SCAN+rVV10": 1.07, "HSE06-D3(BJ)": 1.0, "optB88-vdW": 0.81, "rev-vdW-DF2": 1.2, "ωB97M-V": 0.89}, "agreement": "The slab's 5 methods with dispersion agree on the sign, and span 0.39 eV, or 36% of r²SCAN+rVV10's value."}, {"quantity": "barrier, from the bound precursor to the saddle", "eV": {"r²SCAN+rVV10": 1.68, "HSE06-D3(BJ)": 1.71, "optB88-vdW": 1.61, "rev-vdW-DF2": 1.71, "ωB97M-V": 1.56}, "agreement": "The slab's 5 methods with dispersion span 0.15 eV, or 9% of r²SCAN+rVV10's value."}, {"quantity": "that top less the same reaction's on the clean face, each from its own reactants apart, in its own cell and at its own best site, which needn't be the same one", "eV": {"r²SCAN+rVV10": 0.48, "HSE06-D3(BJ)": 0.55, "optB88-vdW": 0.48, "rev-vdW-DF2": 0.49, "ωB97M-V": 0.48}, "agreement": "The slab's 5 methods with dispersion agree on the sign, and span 0.07 eV, or 15% of r²SCAN+rVV10's value."}, {"quantity": "reaction energy with all the products on the surface, from the layer and the gas apart", "eV": {"r²SCAN+rVV10": 0.71, "HSE06-D3(BJ)": 0.63, "optB88-vdW": 0.46, "rev-vdW-DF2": 0.88, "ωB97M-V": 0.45}, "agreement": "The slab's 5 methods with dispersion agree on the sign, and span 0.43 eV, or 61% of r²SCAN+rVV10's value."}, {"quantity": "reaction energy with its last product in the gas, from the layer and the gas apart", "eV": {"r²SCAN+rVV10": 0.88, "HSE06-D3(BJ)": 0.8, "optB88-vdW": 0.69, "rev-vdW-DF2": 1.02, "ωB97M-V": 0.63}, "agreement": "The slab's 5 methods with dispersion agree on the sign, and span 0.39 eV, or 44% of r²SCAN+rVV10's value."}], "states": [{"state": "the reaction's top", "energy_eV": 1.07, "lengths_Å": {"W138–O80": 3.03, "W138–C139": 3.14}, "height_of_its_W_above_the_undisturbed_layer's_highest_heavy_atom_Å": -0.2, "bonded_neighbours_Å": {"O80": "Si75 1.64, Si79 1.66", "W138": "C149 1.93, C143 2.04, C147 2.04, C141 2.04, C145 2.04", "C139": "O140 1.13"}, "bader_charges_e": {"O80": -1.67, "W138": 1.59, "C139": 1.17}, "gap_eV": {"r²SCAN+rVV10": 2.49, "HSE06-D3(BJ)": 3.16}, "dipole_e_Å": -0.44}, {"state": "the products on the surface", "energy_eV": 0.71, "lengths_Å": {"W138–O80": 2.49, "W138–C139": 4.82}, "height_of_its_W_above_the_undisturbed_layer's_highest_heavy_atom_Å": -0.7, "bonded_neighbours_Å": {"O80": "Si75 1.66, Si79 1.68, W138 2.49", "W138": "C149 1.94, C143 2.03, C147 2.04, C141 2.04, C145 2.05, O80 2.49", "C139": "O140 1.13"}, "bader_charges_e": {"O80": -1.66, "W138": 1.6, "C139": 1.21}, "gap_eV": {"r²SCAN+rVV10": 2.71, "HSE06-D3(BJ)": 3.38}, "dipole_e_Å": -0.54}, {"state": "the surface without what leaves", "energy_eV": 0.88, "lengths_Å": {"W138–O80": 2.47}, "height_of_its_W_above_the_undisturbed_layer's_highest_heavy_atom_Å": -0.7, "bonded_neighbours_Å": {"O80": "Si75 1.66, Si79 1.68, W138 2.47", "W138": "C149 1.94, C143 2.02, C147 2.03, C141 2.04, C145 2.06, O80 2.47"}, "bader_charges_e": {"O80": -1.66, "W138": 1.6}, "gap_eV": {"r²SCAN+rVV10": 2.7, "HSE06-D3(BJ)": 3.37}, "dipole_e_Å": -0.55}], "positions_Å": {"the reaction's top": "Si75 1.13 8.49 14.33; Si79 -0.74 6.50 14.87; O80 0.23 7.71 15.46; W138 1.91 7.64 17.98; C139 -1.14 6.90 18.04; O140 -1.85 6.35 18.73; C141 2.31 9.62 17.71; O142 2.65 10.71 17.63; C143 3.27 7.29 16.51; O144 4.16 7.17 15.79; C145 0.81 8.19 19.62; O146 0.29 8.53 20.58; C147 1.72 5.64 18.36; O148 1.71 4.53 18.63; C149 3.41 7.61 19.19; O150 4.31 7.59 19.92"}}], "not_searched": ["No attack on the inhibitor was searched, since none of the usual sorts suits it and this precursor."], "rates": {"celsius": [150, 250, 350], "gas_pressure_Pa": 10, "log10_collisions_with_a_site_per_second": [4.1, 4.1, 4.1], "the_whole_molecule": {"vibrations": "estimated", "entropy_of_adsorption_J_per_mol_K_at_250_C_and_1_bar": -166, "desorption": {"log10_prefactor_per_second_at_250_C": 16.5, "arrhenius_activation_energy_eV_at_250_C": {"r²SCAN+rVV10": 0.5, "rev-vdW-DF2": 0.39, "optB88-vdW": 0.69, "HSE06-D3(BJ)": 0.6, "ωB97M-V": 0.56}, "log10_rate_constant_per_second": {"r²SCAN+rVV10": [10.6, 11.7, 12.5], "rev-vdW-DF2": [11.8, 12.8, "at once"], "optB88-vdW": [8.3, 9.9, 10.9], "HSE06-D3(BJ)": [9.4, 10.8, 11.7], "ωB97M-V": [9.9, 11.2, 12.0], "spread": [3.5, 2.9, null]}}, "log10_share_of_sites_taken_if_it_did_not_react": {"r²SCAN+rVV10": [-6.5, -7.7, -8.5], "rev-vdW-DF2": [-7.7, -8.7, -9.3], "optB88-vdW": [-4.2, -5.8, -6.9], "HSE06-D3(BJ)": [-5.3, -6.7, -7.7], "ωB97M-V": [-5.7, -7.1, -8.0], "spread": [3.5, 2.9, 2.4]}}, "reactions": [{"equation": "W(CO)₆ → W(CO)₅* + CO", "vibrations": "estimated", "over_its_transition_state_from_the_bound_molecule": {"log10_prefactor_per_second_at_250_C": 12.2, "arrhenius_activation_energy_eV_at_250_C": {"r²SCAN+rVV10": 1.66, "rev-vdW-DF2": 1.69, "optB88-vdW": 1.59, "HSE06-D3(BJ)": 1.69, "ωB97M-V": 1.54}, "log10_rate_constant_per_second": {"r²SCAN+rVV10": [-7.5, -3.8, -1.2], "rev-vdW-DF2": [-7.9, -4.1, -1.5], "optB88-vdW": [-6.8, -3.2, -0.7], "HSE06-D3(BJ)": [-7.9, -4.1, -1.4], "ωB97M-V": [-6.1, -2.6, -0.2], "spread": [1.8, 1.5, 1.3]}}, "log10_reverse_rate_constant_per_second": {"r²SCAN+rVV10": [8.5, 9.3, 9.8], "rev-vdW-DF2": [8.9, 9.6, 10.1], "optB88-vdW": [8.7, 9.4, 9.9], "HSE06-D3(BJ)": [8.4, 9.2, 9.8], "ωB97M-V": [7.6, 8.5, 9.2], "spread": [1.3, 1.1, 0.9]}, "desorption_of_its_by_product": "at once", "log10_chance_that_a_colliding_molecule_reacts_before_it_leaves": {"r²SCAN+rVV10": [-18.1, -15.5, -13.7], "rev-vdW-DF2": [-19.8, -16.8, -14.8], "optB88-vdW": [-15.1, -13.0, -11.6], "HSE06-D3(BJ)": [-17.3, -14.9, -13.1], "ωB97M-V": [-16.0, -13.8, -12.3], "spread": [4.7, 3.8, 3.2]}, "log10_rate_per_site_per_second": {"r²SCAN+rVV10": [-14.0, -11.4, -9.7], "rev-vdW-DF2": [-15.6, -12.8, -10.8], "optB88-vdW": [-10.9, -9.0, -7.6], "HSE06-D3(BJ)": [-13.2, -10.8, -9.1], "ωB97M-V": [-11.9, -9.7, -8.2], "spread": [4.7, 3.8, 3.2]}}]}}, "run_times": ["annealing of the layer with the learned potential PET-MAD and D3(BJ), 2 runs (137 to 149 atoms): 374 to 556 s each on 16 vCPUs (AMD EPYC).", "search for the precursor's poses on the layer with the learned potential PET-MAD and D3(BJ), 2 runs (150 to 162 atoms): 679 to 855 s each on 16 vCPUs (AMD EPYC).", "search for the precursor's reaction in the layer with the learned potential PET-MAD and D3(BJ), 2 runs (150 to 162 atoms): 2,658 to 2,977 s each on 16 vCPUs (Intel Xeon).", "r²SCAN+rVV10 relaxation of a molecule in the DFT code, with the learned potential PET-MAD choosing the steps, 2 runs (2 to 13 atoms): 14 to 50 s each on 8 vCPUs (AMD EPYC).", "r²SCAN+rVV10 single point of a molecule in the DFT code, with a search for lower electronic states, 2 runs (2 to 13 atoms): 18 to 44 s each on 8 vCPUs (AMD EPYC).", "r²SCAN+rVV10 relaxation, with the learned potential PET-MAD choosing the steps, 15 runs (137 to 162 atoms): 31 to 351 s each on 16 vCPUs (AMD EPYC, Intel Xeon).", "anneals by molecular dynamics, and relaxations with a learned potential, and not DFT, 4 runs (150 to 162 atoms): 47 to 174 s each on one shared H100.", "r²SCAN+rVV10 single point, with a search for lower electronic states, 10 runs (137 to 162 atoms): 73 to 514 s each on 16 vCPUs (AMD EPYC, Intel Xeon).", "r²SCAN+rVV10 search for a saddle in the DFT code, with the learned potential PET-MAD choosing the steps, 3 runs (150 to 162 atoms): 128 to 2,297 s each on 16 vCPUs (AMD EPYC, Intel Xeon).", "rev-vdW-DF2 single point, with a search for lower electronic states, 2 runs (137 to 149 atoms): 55 to 59 s each on 16 vCPUs (AMD EPYC).", "optB88-vdW single point, with a search for lower electronic states, 2 runs (137 to 149 atoms): 60 to 127 s each on 16 vCPUs (Intel Xeon).", "HSE06-D3(BJ) single point, with a search for lower electronic states (149 atoms): 14 s on one H200.", "ωB97M-V single point, with a search for lower electronic states (149 atoms): 26 s on one H200.", "rev-vdW-DF2 single point of a molecule in the DFT code, with a search for lower electronic states, 2 runs (2 to 13 atoms): 12 to 24 s each on 8 vCPUs (AMD EPYC).", "optB88-vdW single point of a molecule in the DFT code, with a search for lower electronic states, 2 runs (2 to 13 atoms): 10 to 25 s each on 8 vCPUs (AMD EPYC).", "HSE06-D3(BJ) single point of a molecule in the DFT code, with a search for lower electronic states (13 atoms): 11 s on one H200.", "ωB97M-V single point of a molecule in the DFT code, with a search for lower electronic states (13 atoms): 20 s on one H200.", "HSE06-D3(BJ) single point of a molecule in the DFT code, with a search for lower electronic states (2 atoms): 11 s on 8 vCPUs (AMD EPYC).", "ωB97M-V single point of a molecule in the DFT code, with a search for lower electronic states (2 atoms): 28 s on 8 vCPUs (AMD EPYC).", "rev-vdW-DF2 single points on 4 structures in the DFT code, with a search for lower electronic states, 2 runs (150 to 162 atoms): 287 to 921 s each on 16 vCPUs (Intel Xeon).", "optB88-vdW single points on 4 structures in the DFT code, with a search for lower electronic states, 2 runs (150 to 162 atoms): 231 to 526 s each on 16 vCPUs (AMD EPYC, Intel Xeon).", "HSE06-D3(BJ) single points on 4 structures in the DFT code, with a search for lower electronic states, 2 runs (150 to 162 atoms): 770 to 989 s each on 16 vCPUs (AMD EPYC).", "ωB97M-V single points on 4 structures in the DFT code, with a search for lower electronic states (162 atoms): 9,909 s on 16 vCPUs (Intel Xeon).", "HSE06-D3(BJ) single point, with a search for lower electronic states (137 atoms): 19 s on one H100.", "ωB97M-V single point, with a search for lower electronic states (137 atoms): 30 s on one H100.", "a run of the DFT code that needed more memory (150 atoms): 2,568 s on 16 vCPUs (Intel Xeon).", "ωB97M-V single points on 4 structures in the DFT code, with a search for lower electronic states (150 atoms): 3,502 s on 32 vCPUs (Intel Xeon)."]}